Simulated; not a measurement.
{"formula": "C14H12CoN2O10", "space_group": "P-1", "property": "magnetic ordering temperature, exchange couplings and magnons", "method": {"name": "r²SCAN+rVV10 fit to collinear orders' energies, with a classical Monte Carlo", "program": "The DFT code and UppASD 6.0.2", "known_error": "On insulators in our tests, it came within a quarter of the measured ordering temperature for 8 of 17, and was mostly too high."}, "notes": ["These values belong to the calculated collinear order, which may well not be the real one, and another order would have others.", "The couplings are from the energies of collinear orders, with the relaxed crystal held. 14 runs were made, in cells of up to 78 atoms. The k-meshes have 16 to 20 points.", "The model leaves out anisotropy, which can hold a collinear order against a small gain.", "The Curie–Weiss temperature is much rougher than an ordering temperature, and can have the wrong sign where couplings compete.", "A coupling's neighbours are the number of such pairs that an atom of its first site has, on average.", "With the same couplings, quantum spins S would have mean-field and Curie–Weiss temperatures (S + 1)/S times as large as these classical ones.", "The remaining notes are on the crystal's structure and ground state.", "Without a U, the gap in r²SCAN+rVV10 of a compound with moments on an open d shell can be several times too narrow.", "r²SCAN+rVV10 can choose the wrong magnetic order, or give one to a crystal that really has none."], "caution": "Some of these results are doubtful; see the notes after them.", "structure": {"cell": {"a": 4.929, "b": 6.549, "c": 12.089, "alpha": 93.9, "beta": 96.83, "gamma": 112.8}, "sites": [["N", "2i", 0.2278, 0.1294, 0.1641], ["H", "2i", 0.0672, 0.1138, 0.5859], ["H", "2i", 0.2868, 0.3441, 0.8984], ["H", "2i", 0.28, 0.5733, 0.3358], ["H", "2i", 0.3602, 0.5484, 0.5456], ["H", "2i", 0.4342, 0.9129, 0.1937], ["H", "2i", 0.5408, 0.2781, 0.9691], ["Co", "1a", 0, 0, 0], ["C", "2i", 0.0354, 0.6306, 0.8686], ["C", "2i", 0.1835, 0.3082, 0.2048], ["C", "2i", 0.2546, 0.9076, 0.5931], ["C", "2i", 0.3233, 0.4293, 0.309], ["C", "2i", 0.4039, 0.0582, 0.2285], ["C", "2i", 0.4504, 0.8308, 0.6651], ["C", "2i", 0.4859, 0.6395, 0.6258], ["O", "2i", 0.0993, 0.477, 0.831], ["O", "2i", 0.1476, 0.8178, 0.4956], ["O", "2i", 0.1436, 0.7488, 0.9641], ["O", "2i", 0.2062, 0.0733, 0.6402], ["O", "2i", 0.34, 0.223, 0.9252]], "relaxed_in": "r²SCAN+rVV10", "starting_structure": "a measured one from the Crystallography Open Database"}, "values": {"curie_temperature_K": null, "mean_field_temperature_K": null, "curie_weiss_temperature_K": -0.96, "model_keeps_the_order": false, "magnon_bandwidth_meV": null, "mean_spins_with_what_they_induce_μB": {"Co": 3.0}, "chief_couplings": [{"pair": "Co–Co", "distance_Å": 4.93, "neighbours": 2, "J_meV": -0.18}, {"pair": "Co–Co", "distance_Å": 6.49, "neighbours": 2, "J_meV": 0.04}, {"pair": "Co–Co", "distance_Å": 6.55, "neighbours": 2, "J_meV": 0.01}]}, "ground_state": {"method": "r²SCAN+rVV10", "program": "dft", "energy_above_hull_meV_per_atom": 160, "magnetic_order": "ferromagnetic", "kind_of_order_is_decided_in_this_method": false}, "notes_on_the_results": {"notes": ["They are fitted to E = −Σ J e·e over pairs of unit vectors, so a positive J favours parallel spins. There are 4 couplings, out to 12.1 Å, which take in those of longer bonds. Of the couplings, 1 is too small to tell from none, and taken as none. The fit misses the energies by 0.00 meV per spin, where those energies span 0.45 meV per spin. One of the orders lies 0.34 meV per spin below the calculated order.", "All of one atom's couplings add up to: Co −0.25 meV.", "Cooled in UppASD, the model ends in a spiral or canted state, 0.34 meV per spin below this order. In that state the Co–Co pairs at 4.93 Å that are parallel in this order have a mean cosine of −1.00, and the Co–Co pairs at 6.55 Å that are parallel in this order have a mean cosine of −1.00.", "In a classical Monte Carlo (UppASD) the cooled state orders at 0.54 K, against 1.6 K in mean field. Since that state isn't the collinear order that was calculated, neither of its temperatures is given as a value. In one direction its order has next to no stiffness, since its layers or chains are hardly coupled or since couplings cancel, and a lone layer or chain of such spins never quite orders. So the Monte Carlo's figure is only an estimate: the temperature at which the order spreads across the finite sample that was simulated, or across one of its layers. Whether and where the real crystal orders would depend on its anisotropy and on quantum fluctuations, which are left out.", "The remaining notes are on the crystal's structure and ground state.", "Its volume ends 7% smaller than in the measured structure from which it began. The calculation leaves out thermal and zero-point expansion.", "The magnetic order is undecided, since the lowest states are too close to rank with confidence."]}, "run_times": {"this_property": ["r²SCAN+rVV10 single point, 14 runs (78 atoms, spin-polarised): from 18 s (20 k-points) to 36 s (18 k-points) on 16 vCPUs (AMD EPYC), summing to 6.0 min.", "UppASD, classical Heisenberg Monte Carlo temperature scan with the model's ground state (1 spin and 3 couplings per cell, supercells of some thousands of spins): 31 s on 16 vCPUs (AMD EPYC).", "Together these used 1.7 vCPU-hours."]}}